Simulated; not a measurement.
{"formula": "La3InO3", "space_group": "C2/m", "property": "surface energy and work function", "of": {"face": "(0 0 1)", "terminations": ["La, with O at 0.95 Å beneath it as cut", "O, with La at 0.17 Å beneath it as cut"]}, "method": {"name": "r²SCAN on a slab", "program": "dft", "known_error": "In our r²SCAN tests, work functions were 0.2 eV too low on average and up to 0.7 (37 faces of 16 crystals), and five elements' mean surface energies within 21% of measurement; compounds' are untested."}, "notes": ["The surface stress is rough: in our test on one face of a metal, it went from 0.8 to 1.9 N/m with the mesh and the thickness.", "The slab's two sides differ, so its energy and stress are their means, and any pair of numbers is in the order of the terminations.", "The slab is bare and stoichiometric. A learned potential (PET-OMat) chose its cut and starting positions, from which r²SCAN relaxed it, with its middle held. A reconstruction may have been missed, and no other thickness was tried."], "values": {"mean_surface_energy_J_per_m2": 0.92, "work_function_eV": [3.08, 1.98], "mean_tensile_surface_stress_averaged_over_directions_N_per_m": -0.3, "outer_atoms_move_out_from_slab_middle_A": [{"La": -0.08}, {"O": -0.19}]}, "structure": {"cell": {"a": 14.903, "b": 4.02, "c": 12.625, "beta": 122.76}, "sites": [["La", "4i", 0.1257, 0, 0.3953], ["La", "4i", 0.1254, 0, 0.9328], ["La", "4i", 0.3467, 0, 0.3012], ["In", "4i", 0.4038, 0, 0.852], ["O", "4i", 0.0617, 0, 0.6829], ["O", "4i", 0.3068, 0, 0.0979], ["O", "4i", 0.3264, 0, 0.4843]], "relaxed_in": "r²SCAN", "starting_structure": "a guess, made by putting other elements into another crystal's structure, and relaxing or resizing it with learned potentials", "slab": {"atoms": 14, "thickness_A": 10.6, "surface_cell": {"a": 4.02, "b": 7.72, "gamma": 105.1}}}, "ground_state": {"method": "r²SCAN", "program": "dft", "energy_above_hull_meV_per_atom": 7, "magnetic_order": "none"}, "notes_on_the_results": {"notes": ["The cut breaks 6.7 La–In (3.54 Å), 6.7 La–O (2.41 to 2.49 Å) and 3.3 La–La (3.79 Å) bonds per nm², for the two new faces together."]}, "run_times": {"this_property": ["The learned potential PET-OMat, first guess at the structure, which DFT may not use (14 atoms): 9 s on 4 vCPUs (Intel Xeon).", "The learned potential PET-OMat, screening and relaxations of candidate slabs, 3 runs (at most 112 atoms): from 36 s (1 face) to 5.6 min (16 faces) on 16 vCPUs, summing to 6.8 min.", "r²SCAN relaxation in a fixed cell, 4 runs (cell with vacuum): from 41 s (28 atoms, 27 k-points, 6 steps) to 2.0 min (84 atoms, 9 k-points, 6 steps) on 16 vCPUs (AMD EPYC), summing to 4.1 min.", "r²SCAN single point, 7 runs: from 37 s (14 atoms, 98 k-points, cell with vacuum) to 2.6 min (84 atoms, 25 k-points, cell with vacuum) on 16 vCPUs (AMD EPYC), summing to 8.3 min.", "Together these used 5.1 vCPU-hours.", "These runs were for 4 cuts of its faces together."]}}